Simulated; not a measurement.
{"formula": "PbF2", "space_group": "Fm-3m", "property": "the optical frequencies, with the atoms that move in each", "method": {"name": "lattice dynamics at Γ, starting from the crystal as relaxed in r²SCAN+D4", "program": "our DFT code", "run_in": "r²SCAN+D4", "as_run": ["Our DFT code calculated the vibrations at Γ from displacements in r²SCAN+D4, for the relaxed crystal."], "in_general": "The harmonic frequencies at the zone centre of the primitive cell are calculated in the ground state's own method and magnetic order, for a metal or an insulator. They leave out the longitudinal shift, anharmonicity and the rest of the zone, so they can't show that a crystal is stable. Against 15 or more crystals' measurements, r²SCAN's and HSE06's highest frequency was typically 2 or 3% off, more if soft. Our DFT code gives the force constants, or VASP the forces on displaced atoms, from which our own scripts take them. The scripts impose the crystal's symmetry and the acoustic sum rule, and find the modes."}, "notes": ["Our DFT code calculated the vibrations at Γ from displacements in r²SCAN+D4, for the relaxed crystal."], "values": {"lowest_optical_vibration_at_Γ_in_cm⁻¹": 97, "highest_vibration_at_Γ_without_the_longitudinal_shift_in_cm⁻¹": 245}, "structure": {"cell": {"a": 5.946}, "sites": [["Pb", "4a", 0, 0, 0], ["F", "8c", 0.25, 0.25, 0.25]], "relaxed_in": "r²SCAN+D4", "starting_structure": "a measured one from the Crystallography Open Database"}, "notes_on_the_results": {"notes": ["Optical vibrations at Γ in cm⁻¹, each with the element that has the largest share of its kinetic energy: 97 (×3, 85% F), 245 (×3, 100% F). In a polar crystal these are the transverse frequencies.", "Each element's frequency in cm⁻¹, if one of its atoms moved in every primitive cell, all in step, with the other atoms held, as a root mean square over sites and directions: Pb 38 and F 184. The root mean square of all the frequencies at Γ, with the three acoustic ones as zero, is 152 cm⁻¹."]}, "run_times": {"this_calculation": ["Our DFT code, r²SCAN+D4 finite-difference Γ-point phonons with their ground state (3 atoms, 6×6×6 k-mesh): 6 s on 4 vCPUs (Intel Xeon)."]}}